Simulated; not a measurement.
{"formula": "SrCoTeO5", "space_group": "C2/c", "property": "altermagnetism and spin splitting", "method": {"name": "r²SCAN+U (U = 2.3 eV on Co)", "program": "dft", "known_error": "Its classing of a given order agreed with a second analysis for all 137 antiferromagnets in our tests, so it is as sure as the calculated order and structure."}, "notes": ["In the calculated order, spins are opposed in all of the Co–Co pairs at 4.09 Å and in none at 5.15 Å. The real crystal's pattern can be another.", "The values leave out spin–orbit coupling.", "The remaining notes are on the crystal's structure and ground state.", "In our tests on oxides, the gap in r²SCAN with a U missed measured ones by 0.5 eV on average, and was about as often too wide as too narrow.", "r²SCAN+U can choose the wrong magnetic order, or give one to a crystal that really has none."], "values": {"is_altermagnet": false, "largest_spin_moment_within_a_sphere_μB": 2.49}, "structure": {"cell": {"a": 6.758, "b": 9.449, "c": 7.413, "beta": 112.81}, "sites": [["Sr", "4e", 0, 0.3336, 0.25], ["Co", "4e", 0, 0.6893, 0.25], ["Te", "4a", 0, 0, 0], ["O", "4e", 0, 0.0661, 0.25], ["O", "8f", 0.0944, 0.1889, 0.5863], ["O", "8f", 0.2056, 0.4471, 0.9244]], "relaxed_in": "r²SCAN+U (U = 2.3 eV on Co)", "starting_structure": "a calculated one from the Alexandria database"}, "ground_state": {"method": "r²SCAN+U", "program": "dft", "energy_above_hull_meV_per_atom": 2, "magnetic_order": "antiferromagnetic"}, "notes_on_the_results": {"notes": ["It isn't an altermagnet, since a translation takes one spin's atoms to the other's, which makes the two spins' bands the same at every k-point. None of the orders that were searched is one."]}}